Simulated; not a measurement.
{"formula": "La12Co5S", "space_group": "C2/m", "property": "altermagnetism and spin splitting", "method": {"name": "r²SCAN+rVV10", "program": "dft", "known_error": "Its classing of a given order agreed with a second analysis for all 137 antiferromagnets in our tests, so it is as sure as the calculated order and structure."}, "notes": ["These values belong to the calculated collinear order, which may well not be the real one, and another order would have others."], "caution": "The crystal's structure or ground state is in some doubt; see the notes after the results.", "values": {"is_altermagnet": false, "largest_spin_moment_within_a_sphere_μB": 0.32}, "structure": {"cell": {"a": 6.983, "b": 11.901, "c": 13.353, "beta": 103.54}, "sites": [["La", "4i", 0.1319, 0, 0.3524], ["La", "4i", 0.2775, 0, 0.8886], ["La", "8j", 0.1686, 0.3313, 0.3871], ["La", "8j", 0.2376, 0.1668, 0.1155], ["Co", "2a", 0, 0, 0], ["Co", "4g", 0, 0.3324, 0], ["Co", "4h", 0, 0.1367, 0.5], ["S", "2d", 0, 0.5, 0.5]], "relaxed_in": "r²SCAN+rVV10", "starting_structure": "a calculated one from the Alexandria database"}, "ground_state": {"method": "r²SCAN+rVV10", "program": "dft", "energy_above_hull_meV_per_atom": 125, "magnetic_order": "antiferromagnetic"}, "notes_on_the_results": {"notes": ["In the calculated order, spins are parallel out to 3.25 Å, and opposed in all of the Co3–Co3 pairs at 4.41 Å. An element's sites are numbered as they come in the structure. The real crystal's pattern can be another.", "It isn't an altermagnet, since a translation takes one spin's atoms to the other's, which makes the two spins' bands the same at every k-point. None of the orders that were searched is one.", "The remaining notes are on the crystal's structure and ground state.", "The crystal's relaxation moved far from the starting structure.", "The crystal's strongest bonds, judged by their lengths, formed layers before its relaxation, and now form a three-dimensional network.", "DFT often gives a metal weak moments that the real one lacks, so this one's may not be real."]}}